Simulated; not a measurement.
{"formula": "Ba2SiS4", "space_group": "Pnma", "property": "shifts of the vibrations at Γ with pressure", "method": {"name": "harmonic modes at Γ, from force constants by displacements in r²SCAN+rVV10, in cells with 2% less and more volume, with the shape and atoms relaxed", "program": "The DFT code, with our own scripts for the modes and their slopes", "known_error": "In our tests on 14 insulators without moments, half of 62 measured slopes, all under 10 cm⁻¹ per GPa, were met within 0.4, and nine in ten within 1.1."}, "notes": ["A Grüneisen parameter is −d ln ν/d ln V, and a slope is that times the frequency over the bulk modulus, both at zero pressure and 0 K.", "Under 50 cm⁻¹ neither a Grüneisen parameter nor a slope counts as a value, since a small error in the forces can change them much.", "In our tests, two codes' Grüneisen parameters differed by up to 0.15 for lines above 170 cm⁻¹, and mostly by up to 0.4 for those from 90 to 150, and none under 90 was compared. For a line near 90 cm⁻¹ that pressure softens fast, they were −5.9 and −4.4.", "Polar modes are taken at their transverse frequencies.", "The remaining notes are on the crystal's structure and ground state.", "The gap in r²SCAN+rVV10 is typically 20 to 30% too narrow, by our tests."], "values": {"highest_mode_slope_cm-1_per_GPa": 10.0, "highest_mode_gruneisen_parameter": 0.73, "least_gruneisen_parameter_of_modes_from_50_cm-1": -0.1, "modes": [{"frequency_cm-1": 33, "symmetry": "B1u", "allowed_in": "infrared", "gruneisen_parameter": null, "slope_cm-1_per_GPa": null, "kinetic_energy_and_motion": "Ba 65%, S 29%"}, {"frequency_cm-1": 34, "symmetry": "Ag", "allowed_in": "Raman", "gruneisen_parameter": null, "slope_cm-1_per_GPa": null, "kinetic_energy_and_motion": "Ba 66%, S 31%"}, {"frequency_cm-1": 41, "symmetry": "B2g", "allowed_in": "Raman", "gruneisen_parameter": null, "slope_cm-1_per_GPa": null, "kinetic_energy_and_motion": "Ba 81%, S 18%"}, {"frequency_cm-1": 42, "symmetry": "B3u", "allowed_in": "infrared", "gruneisen_parameter": null, "slope_cm-1_per_GPa": null, "kinetic_energy_and_motion": "Ba 92%"}, {"frequency_cm-1": 42, "symmetry": "Au", "allowed_in": "neither Raman nor infrared", "gruneisen_parameter": null, "slope_cm-1_per_GPa": null, "kinetic_energy_and_motion": "Ba 67%, S 28%"}, {"frequency_cm-1": 51, "symmetry": "B1g", "allowed_in": "Raman", "gruneisen_parameter": 2.7, "slope_cm-1_per_GPa": 3.4, "kinetic_energy_and_motion": "Ba 94%"}, {"frequency_cm-1": 55, "symmetry": "B3g", "allowed_in": "Raman", "gruneisen_parameter": 2.0, "slope_cm-1_per_GPa": 2.7, "kinetic_energy_and_motion": "Ba 78%, S 22%"}, {"frequency_cm-1": 57, "symmetry": "Au", "allowed_in": "neither Raman nor infrared", "gruneisen_parameter": 3.5, "slope_cm-1_per_GPa": 4.9, "kinetic_energy_and_motion": "Ba 90%"}, {"frequency_cm-1": 61, "symmetry": "B1u", "allowed_in": "infrared", "gruneisen_parameter": 0.5, "slope_cm-1_per_GPa": 0.8, "kinetic_energy_and_motion": "Ba 80%, S 17%"}, {"frequency_cm-1": 61, "symmetry": "B3g", "allowed_in": "Raman", "gruneisen_parameter": 0.1, "slope_cm-1_per_GPa": 0.1, "kinetic_energy_and_motion": "S 79%, Ba 21%; turns SiS₄ groups"}, {"frequency_cm-1": 64, "symmetry": "B1g", "allowed_in": "Raman", "gruneisen_parameter": 0.5, "slope_cm-1_per_GPa": 0.8, "kinetic_energy_and_motion": "S 51%, Ba 43%"}, {"frequency_cm-1": 64, "symmetry": "Ag", "allowed_in": "Raman", "gruneisen_parameter": 0.3, "slope_cm-1_per_GPa": 0.5, "kinetic_energy_and_motion": "Ba 86%"}, {"frequency_cm-1": 68, "symmetry": "B2u", "allowed_in": "infrared", "gruneisen_parameter": -0.1, "slope_cm-1_per_GPa": -0.2, "kinetic_energy_and_motion": "S 69%, Ba 28%"}, {"frequency_cm-1": 71, "symmetry": "B3g", "allowed_in": "Raman", "gruneisen_parameter": 1.6, "slope_cm-1_per_GPa": 2.8, "kinetic_energy_and_motion": "Ba 91%"}, {"frequency_cm-1": 72, "symmetry": "B2u", "allowed_in": "infrared", "gruneisen_parameter": 2.8, "slope_cm-1_per_GPa": 4.9, "kinetic_energy_and_motion": "Ba 82%, S 18%"}, {"frequency_cm-1": 73, "symmetry": "B2g", "allowed_in": "Raman", "gruneisen_parameter": 1.1, "slope_cm-1_per_GPa": 1.9, "kinetic_energy_and_motion": "Ba 91%"}, {"frequency_cm-1": 74, "symmetry": "Au", "allowed_in": "neither Raman nor infrared", "gruneisen_parameter": 3.3, "slope_cm-1_per_GPa": 6.0, "kinetic_energy_and_motion": "S 70%, Ba 25%"}, {"frequency_cm-1": 76, "symmetry": "Ag", "allowed_in": "Raman", "gruneisen_parameter": 2.0, "slope_cm-1_per_GPa": 3.8, "kinetic_energy_and_motion": "Ba 94%"}, {"frequency_cm-1": 77, "symmetry": "B3u", "allowed_in": "infrared", "gruneisen_parameter": 2.1, "slope_cm-1_per_GPa": 4.0, "kinetic_energy_and_motion": "Ba 88%"}, {"frequency_cm-1": 80, "symmetry": "Ag", "allowed_in": "Raman", "gruneisen_parameter": 1.3, "slope_cm-1_per_GPa": 2.5, "kinetic_energy_and_motion": "Ba 78%, S 17%"}, {"frequency_cm-1": 89, "symmetry": "B2u", "allowed_in": "infrared", "gruneisen_parameter": 3.0, "slope_cm-1_per_GPa": 6.7, "kinetic_energy_and_motion": "S 79%, Ba 17%"}, {"frequency_cm-1": 90, "symmetry": "B2g", "allowed_in": "Raman", "gruneisen_parameter": 1.1, "slope_cm-1_per_GPa": 2.5, "kinetic_energy_and_motion": "Ba 85%"}, {"frequency_cm-1": 90, "symmetry": "B3u", "allowed_in": "infrared", "gruneisen_parameter": 1.4, "slope_cm-1_per_GPa": 3.1, "kinetic_energy_and_motion": "Ba 92%"}, {"frequency_cm-1": 91, "symmetry": "B1g", "allowed_in": "Raman", "gruneisen_parameter": 0.3, "slope_cm-1_per_GPa": 0.8, "kinetic_energy_and_motion": "Ba 50%, S 49%"}, {"frequency_cm-1": 103, "symmetry": "B2g", "allowed_in": "Raman", "gruneisen_parameter": 1.1, "slope_cm-1_per_GPa": 2.8, "kinetic_energy_and_motion": "Ba 85%"}, {"frequency_cm-1": 105, "symmetry": "Au", "allowed_in": "neither Raman nor infrared", "gruneisen_parameter": 0.5, "slope_cm-1_per_GPa": 1.2, "kinetic_energy_and_motion": "S 90%; turns SiS₄ groups"}, {"frequency_cm-1": 106, "symmetry": "B1u", "allowed_in": "infrared", "gruneisen_parameter": 1.1, "slope_cm-1_per_GPa": 2.9, "kinetic_energy_and_motion": "Ba 77%, S 22%"}, {"frequency_cm-1": 108, "symmetry": "B3g", "allowed_in": "Raman", "gruneisen_parameter": 1.6, "slope_cm-1_per_GPa": 4.3, "kinetic_energy_and_motion": "S 81%, Si 16%; shifts SiS₄ groups"}, {"frequency_cm-1": 112, "symmetry": "Ag", "allowed_in": "Raman", "gruneisen_parameter": 0.9, "slope_cm-1_per_GPa": 2.4, "kinetic_energy_and_motion": "S 52%, Ba 41%"}, {"frequency_cm-1": 114, "symmetry": "B1u", "allowed_in": "infrared", "gruneisen_parameter": 1.3, "slope_cm-1_per_GPa": 3.7, "kinetic_energy_and_motion": "Ba 50%, S 45%"}, {"frequency_cm-1": 114, "symmetry": "B1g", "allowed_in": "Raman", "gruneisen_parameter": 2.5, "slope_cm-1_per_GPa": 7.0, "kinetic_energy_and_motion": "S 81%; shifts SiS₄ groups"}, {"frequency_cm-1": 123, "symmetry": "B2g", "allowed_in": "Raman", "gruneisen_parameter": 2.0, "slope_cm-1_per_GPa": 6.0, "kinetic_energy_and_motion": "S 72%, Ba 16%; shifts SiS₄ groups"}, {"frequency_cm-1": 124, "symmetry": "B3g", "allowed_in": "Raman", "gruneisen_parameter": 1.4, "slope_cm-1_per_GPa": 4.3, "kinetic_energy_and_motion": "S 93%; turns SiS₄ groups"}, {"frequency_cm-1": 126, "symmetry": "Au", "allowed_in": "neither Raman nor infrared", "gruneisen_parameter": 2.1, "slope_cm-1_per_GPa": 6.4, "kinetic_energy_and_motion": "S 87%; turns SiS₄ groups"}, {"frequency_cm-1": 127, "symmetry": "B3u", "allowed_in": "infrared", "gruneisen_parameter": 1.7, "slope_cm-1_per_GPa": 5.3, "kinetic_energy_and_motion": "S 80%, Ba 18%; turns SiS₄ groups"}, {"frequency_cm-1": 130, "symmetry": "B2u", "allowed_in": "infrared", "gruneisen_parameter": 1.9, "slope_cm-1_per_GPa": 5.9, "kinetic_energy_and_motion": "S 90%; turns SiS₄ groups"}, {"frequency_cm-1": 131, "symmetry": "B1u", "allowed_in": "infrared", "gruneisen_parameter": 2.4, "slope_cm-1_per_GPa": 7.5, "kinetic_energy_and_motion": "S 61%, Ba 37%"}, {"frequency_cm-1": 134, "symmetry": "Ag", "allowed_in": "Raman", "gruneisen_parameter": 2.1, "slope_cm-1_per_GPa": 6.8, "kinetic_energy_and_motion": "S 75%, Ba 16%"}, {"frequency_cm-1": 135, "symmetry": "B1g", "allowed_in": "Raman", "gruneisen_parameter": 1.7, "slope_cm-1_per_GPa": 5.5, "kinetic_energy_and_motion": "S 97%; turns SiS₄ groups"}, {"frequency_cm-1": 139, "symmetry": "B2g", "allowed_in": "Raman", "gruneisen_parameter": 1.3, "slope_cm-1_per_GPa": 4.5, "kinetic_energy_and_motion": "S 63%, Ba 27%"}, {"frequency_cm-1": 146, "symmetry": "B3u", "allowed_in": "infrared", "gruneisen_parameter": 1.6, "slope_cm-1_per_GPa": 5.7, "kinetic_energy_and_motion": "S 63%, Ba 19%, Si 18%; shifts SiS₄ groups"}, {"frequency_cm-1": 152, "symmetry": "B1u", "allowed_in": "infrared", "gruneisen_parameter": 1.4, "slope_cm-1_per_GPa": 5.2, "kinetic_energy_and_motion": "S 65%, Ba 22%"}, {"frequency_cm-1": 156, "symmetry": "Ag", "allowed_in": "Raman", "gruneisen_parameter": 1.6, "slope_cm-1_per_GPa": 6.0, "kinetic_energy_and_motion": "S 76%, Si 15%; shifts SiS₄ groups"}, {"frequency_cm-1": 158, "symmetry": "B3u", "allowed_in": "infrared", "gruneisen_parameter": 1.4, "slope_cm-1_per_GPa": 5.3, "kinetic_energy_and_motion": "S 61%, Ba 22%, Si 17%; shifts SiS₄ groups"}, {"frequency_cm-1": 168, "symmetry": "B2g", "allowed_in": "Raman", "gruneisen_parameter": 1.4, "slope_cm-1_per_GPa": 5.9, "kinetic_energy_and_motion": "S 78%, Si 17%; shifts SiS₄ groups"}, {"frequency_cm-1": 183, "symmetry": "B2u", "allowed_in": "infrared", "gruneisen_parameter": 1.06, "slope_cm-1_per_GPa": 4.7, "kinetic_energy_and_motion": "S 99%; bends SiS₄ groups"}, {"frequency_cm-1": 183, "symmetry": "Au", "allowed_in": "neither Raman nor infrared", "gruneisen_parameter": 1.09, "slope_cm-1_per_GPa": 4.9, "kinetic_energy_and_motion": "S 98%; bends SiS₄ groups"}, {"frequency_cm-1": 191, "symmetry": "B1g", "allowed_in": "Raman", "gruneisen_parameter": 0.92, "slope_cm-1_per_GPa": 4.3, "kinetic_energy_and_motion": "S 99%; bends SiS₄ groups"}, {"frequency_cm-1": 195, "symmetry": "B3g", "allowed_in": "Raman", "gruneisen_parameter": 1.04, "slope_cm-1_per_GPa": 5.0, "kinetic_energy_and_motion": "S 99%; bends SiS₄ groups"}, {"frequency_cm-1": 198, "symmetry": "Ag", "allowed_in": "Raman", "gruneisen_parameter": 0.89, "slope_cm-1_per_GPa": 4.3, "kinetic_energy_and_motion": "S 89%; bends SiS₄ groups"}, {"frequency_cm-1": 202, "symmetry": "B2g", "allowed_in": "Raman", "gruneisen_parameter": 0.89, "slope_cm-1_per_GPa": 4.4, "kinetic_energy_and_motion": "S 93%; bends SiS₄ groups"}, {"frequency_cm-1": 202, "symmetry": "B3u", "allowed_in": "infrared", "gruneisen_parameter": 0.72, "slope_cm-1_per_GPa": 3.5, "kinetic_energy_and_motion": "S 97%; bends SiS₄ groups"}, {"frequency_cm-1": 211, "symmetry": "B1u", "allowed_in": "infrared", "gruneisen_parameter": 0.79, "slope_cm-1_per_GPa": 4.1, "kinetic_energy_and_motion": "S 97%; bends SiS₄ groups"}, {"frequency_cm-1": 243, "symmetry": "Ag", "allowed_in": "Raman", "gruneisen_parameter": 0.29, "slope_cm-1_per_GPa": 1.7, "kinetic_energy_and_motion": "S 82%, Si 18%; bends SiS₄ groups"}, {"frequency_cm-1": 243, "symmetry": "B1g", "allowed_in": "Raman", "gruneisen_parameter": 0.3, "slope_cm-1_per_GPa": 1.8, "kinetic_energy_and_motion": "S 79%, Si 20%; bends SiS₄ groups"}, {"frequency_cm-1": 244, "symmetry": "Au", "allowed_in": "neither Raman nor infrared", "gruneisen_parameter": 0.37, "slope_cm-1_per_GPa": 2.2, "kinetic_energy_and_motion": "S 79%, Si 21%; bends SiS₄ groups"}, {"frequency_cm-1": 244, "symmetry": "B3g", "allowed_in": "Raman", "gruneisen_parameter": 0.39, "slope_cm-1_per_GPa": 2.4, "kinetic_energy_and_motion": "S 81%, Si 19%; bends SiS₄ groups"}, {"frequency_cm-1": 245, "symmetry": "B2u", "allowed_in": "infrared", "gruneisen_parameter": 0.38, "slope_cm-1_per_GPa": 2.3, "kinetic_energy_and_motion": "S 79%, Si 21%; bends SiS₄ groups"}, {"frequency_cm-1": 247, "symmetry": "B2g", "allowed_in": "Raman", "gruneisen_parameter": 0.38, "slope_cm-1_per_GPa": 2.3, "kinetic_energy_and_motion": "S 79%, Si 19%; bends SiS₄ groups"}, {"frequency_cm-1": 247, "symmetry": "B3u", "allowed_in": "infrared", "gruneisen_parameter": 0.31, "slope_cm-1_per_GPa": 1.9, "kinetic_energy_and_motion": "S 83%; bends SiS₄ groups"}, {"frequency_cm-1": 248, "symmetry": "B1u", "allowed_in": "infrared", "gruneisen_parameter": 0.38, "slope_cm-1_per_GPa": 2.3, "kinetic_energy_and_motion": "S 78%, Si 21%; bends SiS₄ groups"}, {"frequency_cm-1": 264, "symmetry": "B3u", "allowed_in": "infrared", "gruneisen_parameter": 0.49, "slope_cm-1_per_GPa": 3.1, "kinetic_energy_and_motion": "S 81%, Si 17%; bends SiS₄ groups"}, {"frequency_cm-1": 264, "symmetry": "B1u", "allowed_in": "infrared", "gruneisen_parameter": 0.47, "slope_cm-1_per_GPa": 3.0, "kinetic_energy_and_motion": "S 83%; bends SiS₄ groups"}, {"frequency_cm-1": 268, "symmetry": "B2g", "allowed_in": "Raman", "gruneisen_parameter": 0.38, "slope_cm-1_per_GPa": 2.5, "kinetic_energy_and_motion": "S 89%; bends SiS₄ groups"}, {"frequency_cm-1": 269, "symmetry": "Ag", "allowed_in": "Raman", "gruneisen_parameter": 0.45, "slope_cm-1_per_GPa": 3.0, "kinetic_energy_and_motion": "S 86%; bends SiS₄ groups"}, {"frequency_cm-1": 420, "symmetry": "B3u", "allowed_in": "infrared", "gruneisen_parameter": 0.57, "slope_cm-1_per_GPa": 5.8, "kinetic_energy_and_motion": "S 99%; stretches Si–S symmetrically"}, {"frequency_cm-1": 421, "symmetry": "B2g", "allowed_in": "Raman", "gruneisen_parameter": 0.56, "slope_cm-1_per_GPa": 5.8, "kinetic_energy_and_motion": "S 98%; stretches Si–S symmetrically"}, {"frequency_cm-1": 422, "symmetry": "Ag", "allowed_in": "Raman", "gruneisen_parameter": 0.59, "slope_cm-1_per_GPa": 6.1, "kinetic_energy_and_motion": "S 98%; stretches Si–S symmetrically"}, {"frequency_cm-1": 423, "symmetry": "B1u", "allowed_in": "infrared", "gruneisen_parameter": 0.61, "slope_cm-1_per_GPa": 6.3, "kinetic_energy_and_motion": "S 99%; stretches Si–S symmetrically"}, {"frequency_cm-1": 512, "symmetry": "Ag", "allowed_in": "Raman", "gruneisen_parameter": 0.79, "slope_cm-1_per_GPa": 9.9, "kinetic_energy_and_motion": "Si 62%, S 38%; stretches Si–S antisymmetrically"}, {"frequency_cm-1": 521, "symmetry": "B2g", "allowed_in": "Raman", "gruneisen_parameter": 0.8, "slope_cm-1_per_GPa": 10.2, "kinetic_energy_and_motion": "Si 61%, S 39%; stretches Si–S antisymmetrically"}, {"frequency_cm-1": 530, "symmetry": "B1u", "allowed_in": "infrared", "gruneisen_parameter": 0.76, "slope_cm-1_per_GPa": 9.8, "kinetic_energy_and_motion": "Si 62%, S 38%; stretches Si–S antisymmetrically"}, {"frequency_cm-1": 536, "symmetry": "B3u", "allowed_in": "infrared", "gruneisen_parameter": 0.3, "slope_cm-1_per_GPa": 3.9, "kinetic_energy_and_motion": "Si 64%, S 36%; stretches Si–S antisymmetrically"}, {"frequency_cm-1": 539, "symmetry": "B1g", "allowed_in": "Raman", "gruneisen_parameter": 0.69, "slope_cm-1_per_GPa": 9.2, "kinetic_energy_and_motion": "Si 62%, S 38%; stretches Si–S antisymmetrically"}, {"frequency_cm-1": 542, "symmetry": "B3g", "allowed_in": "Raman", "gruneisen_parameter": 0.71, "slope_cm-1_per_GPa": 9.4, "kinetic_energy_and_motion": "Si 63%, S 37%; stretches Si–S antisymmetrically"}, {"frequency_cm-1": 542, "symmetry": "Au", "allowed_in": "neither Raman nor infrared", "gruneisen_parameter": 0.69, "slope_cm-1_per_GPa": 9.2, "kinetic_energy_and_motion": "Si 63%, S 37%; stretches Si–S antisymmetrically"}, {"frequency_cm-1": 543, "symmetry": "B2u", "allowed_in": "infrared", "gruneisen_parameter": 0.68, "slope_cm-1_per_GPa": 9.0, "kinetic_energy_and_motion": "Si 63%, S 37%; stretches Si–S antisymmetrically"}, {"frequency_cm-1": 546, "symmetry": "Ag", "allowed_in": "Raman", "gruneisen_parameter": 0.31, "slope_cm-1_per_GPa": 4.2, "kinetic_energy_and_motion": "Si 63%, S 36%; stretches Si–S antisymmetrically"}, {"frequency_cm-1": 552, "symmetry": "B1u", "allowed_in": "infrared", "gruneisen_parameter": 0.29, "slope_cm-1_per_GPa": 4.0, "kinetic_energy_and_motion": "Si 64%, S 36%; stretches Si–S antisymmetrically"}, {"frequency_cm-1": 554, "symmetry": "B2g", "allowed_in": "Raman", "gruneisen_parameter": 0.32, "slope_cm-1_per_GPa": 4.3, "kinetic_energy_and_motion": "Si 63%, S 37%; stretches Si–S antisymmetrically"}, {"frequency_cm-1": 558, "symmetry": "B3u", "allowed_in": "infrared", "gruneisen_parameter": 0.73, "slope_cm-1_per_GPa": 10.0, "kinetic_energy_and_motion": "Si 58%, S 42%; stretches Si–S antisymmetrically"}], "bulk_modulus_GPa": 41, "percent_change_of_axes_for_1_percent_of_volume": {"a": 0.17, "b": 0.29, "c": 0.54}}, "structure": {"cell": {"a": 8.924, "b": 6.758, "c": 12.035}, "sites": [["Ba", "4c", 0.0204, 0.25, 0.1709], ["Ba", "4c", 0.367, 0.25, 0.911], ["Si", "4c", 0.2677, 0.25, 0.5759], ["S", "4c", 0.003, 0.25, 0.9024], ["S", "4c", 0.1911, 0.25, 0.409], ["S", "8d", 0.1747, 0.5058, 0.6475]], "relaxed_in": "r²SCAN+rVV10", "starting_structure": "a calculated one from the Materials Project"}, "ground_state": {"method": "r²SCAN+rVV10", "program": "dft", "energy_above_hull_meV_per_atom": 0, "magnetic_order": "none"}, "notes_on_the_results": {"notes": ["A separate calculation of its harmonic spectrum, by frozen waves, found no imaginary mode at its own wavevectors."]}, "run_times": {"this_property": ["r²SCAN+rVV10 relaxation in a fixed cell, 8 runs (28 atoms, 48 k-points): from 18 s (3 steps) to 42 s (5 steps) on 16 vCPUs (AMD EPYC), summing to 3.8 min.", "r²SCAN+rVV10 finite-difference Γ-point phonons with their ground state, 3 runs (28 atoms, 18 k-points): 2.4 to 2.7 min each on 16 vCPUs (AMD EPYC), summing to 7.8 min.", "Together these used 3.1 vCPU-hours."]}}